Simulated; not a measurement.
{"formula": "Mg2NbN3", "space_group": "C2/m", "property": "electronic permittivity and Born charges", "method": {"name": "HSE06 perturbation theory, with the ions held, on the structure from r²SCAN", "program": "dft", "known_error": "In our tests of HSE06 on 19 crystals without moments, the electronic permittivity was typically 2% from the measured one, and at worst 35% too low."}, "notes": ["The indices and the reflectance, at normal incidence, hold well below the gap and above the vibrations, and the polarisability is by Clausius and Mossotti's relation. A single permittivity is a mean over directions, and the single index and the reflectance follow from the mean electronic permittivity. The principal indices are listed lowest first, and the birefringence is their spread.", "Tensors have x along a and y in the plane of a and b, and a Born tensor is that of the atom at its site's listed position, with a row for each direction of the field. An element's sites are numbered in the structure's order.", "The remaining notes are on the crystal's structure and ground state.", "The gap in r²SCAN is typically 20 to 30% too narrow, by our tests."], "caution": "Some of these results are doubtful; see the notes after them.", "structure": {"cell": {"a": 5.356, "b": 9.261, "c": 5.347, "beta": 109.67}, "sites": [["Mg", "2a", 0, 0, 0], ["Mg", "2d", 0, 0.5, 0.5], ["Mg", "4g", 0, 0.3368, 0], ["Nb", "4h", 0, 0.1682, 0.5], ["N", "4i", 0.2322, 0, 0.7388], ["N", "8j", 0.2484, 0.1738, 0.2666]], "relaxed_in": "r²SCAN", "starting_structure": "a calculated one from the Materials Project"}, "values": {"electronic_permittivity": 7.68, "refractive_index": 2.77, "principal_refractive_indices": [2.505, 2.878, 2.911], "birefringence": 0.406, "reflectance_below_the_gap": 0.221, "electronic_polarisability_Å3_per_formula_unit": 10.3, "electronic_permittivity_tensor": [[8.47, 0, 0.1], [0, 8.28, 0], [0.1, 0, 6.28]], "born_charges_e": [{"site": "Mg1", "mean": 2.32, "tensor": [[1.43, 0, 0.05], [0, 2.41, 0], [0.01, 0, 3.11]]}, {"site": "Mg2", "mean": 1.8, "tensor": [[2.27, 0, 0.01], [0, 2.35, 0], [-0.07, 0, 0.77]]}, {"site": "Mg3", "mean": 2.3, "tensor": [[2.12, 0, -0.01], [0, 1.64, 0], [0, 0, 3.12]]}, {"site": "Nb", "mean": 6.89, "tensor": [[8.38, 0, 0.09], [0, 8.09, 0], [0.16, 0, 4.21]]}, {"site": "N1", "mean": -3.79, "tensor": [[-3.0, 0, -0.65], [0, -5.16, 0], [-0.58, 0, -3.21]]}, {"site": "N2", "mean": -3.73, "tensor": [[-4.68, -1.06, 0.27], [-0.93, -3.47, -0.55], [0.23, -0.49, -3.03]]}]}, "ground_state": {"method": "r²SCAN", "program": "dft", "energy_above_hull_meV_per_atom": 17, "magnetic_order": "none"}, "notes_on_the_results": {"notes": ["Those differ slightly, which adds to the error of any difference between the runs, and can by itself fail a check.", "The field's k-mesh was a little too coarse. So HSE06's response is corrected by two thirds of the change that r²SCAN shows from that mesh to a converged one, since HSE06's electronic permittivity changed by about that share in our tests. Uncorrected, the mean electronic permittivity is 7.45.", "Where the gap without exact exchange is narrow or closed, as it is here, HSE06's electronic permittivity can be far off.", "The structure's stability wasn't tested in HSE06. In r²SCAN a vibration at Γ is imaginary, at 82i cm⁻¹.", "The remaining notes are on the crystal's structure and ground state.", "The crystal lies 17 meV per atom above another structure of this formula, one from the Materials Project in space group C2/c."]}, "run_times": {"this_property": ["HSE06 single point (12 atoms, 36 k-points): 10 s on 16 vCPUs (Intel Xeon).", "HSE06 DFPT permittivity and Born charges with their ground state (12 atoms, 36 k-points): 7.2 min on 16 vCPUs (Intel Xeon).", "r²SCAN DFPT permittivity and Born charges with their ground state (12 atoms, 36 k-points): 58 s on 16 vCPUs (Intel Xeon).", "r²SCAN DFPT permittivity and Born charges with their ground state (12 atoms, 5×5×5 k-mesh, further k-points of its own for the field's response): 30 s on 16 vCPUs (Intel Xeon).", "Together these used 2.4 vCPU-hours."]}}